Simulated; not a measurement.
{"formula": "Au4In3Ga4", "space_group": "Immm", "property": "orbital make-up of the electronic states", "method": {"name": "r²SCAN, with Löwdin's projections of the states", "program": "our DFT code", "known_error": "In our tests on 61 crystals, our DFT code and VASP agreed within 0.05 eV on a centre and 1 point on a share nine times in ten, but another choice of orbitals often changes a share by 10 to 60% of itself, and typically moves a centre by 0.1 eV, or by 0.3 for an early metal's d and 0.7 for a metal's p."}, "notes": ["Our DFT code projects the states on free atoms' orbitals, made orthogonal by Löwdin's method, and our own script averages over energy, so counts and shares are approximate.", "A shell's centre is the mean energy of the middle 80% of its filled states, over all its element's atoms, and its marks are the means around their 10% and 90% points. Its count includes its share of the bonds, so a formally empty shell has one too.", "Energies are from the Fermi level, and states are counted down to −12 eV, or −17 for In 5s, In 5p, Ga 4s and Ga 4p. A shell may have gaps between its marks, so its centre is a mean and needn't be a level. Weight in a distant band can pull a mark far out, and the centre too.", "Densities of states are of both spins, and are converged to about 5%, except beside narrow peaks and in dips. Those at the Fermi level are averaged over about 0.1 eV, so beside a steep edge they take in its tail.", "The rest of the states lies in shells that aren't named, such as most elements' outer s, or in no orbital, as between the atoms. Most metals' empty p shells aren't projected on, so their neighbours' counts and shares take in part of that weight.", "These states are calculated without spin–orbit coupling, which would split Au 5d and In 5p."], "values": {"filled_shells": {"Au 5d": {"electrons_per_atom": 9.5, "centre_eV": -5.21, "lower_mark_eV": -6.4, "upper_mark_eV": -3.9}, "In 5s": {"electrons_per_atom": 1.4, "centre_eV": -4.67, "lower_mark_eV": -8.4, "upper_mark_eV": -0.8}, "In 5p": {"electrons_per_atom": 1.7, "centre_eV": -4.16, "lower_mark_eV": -8.5, "upper_mark_eV": -0.6}, "Ga 4s": {"electrons_per_atom": 1.3, "centre_eV": -6.13, "lower_mark_eV": -9.7, "upper_mark_eV": -1.3}, "Ga 4p": {"electrons_per_atom": 2.1, "centre_eV": -3.96, "lower_mark_eV": -8.2, "upper_mark_eV": -0.6}}, "states_at_the_fermi_level_per_eV_per_atom": 0.34, "mean_states_per_eV_per_atom_in_ranges_from_the_fermi_level": {"−1.5 to 0 eV": 0.36, "−0.3 to 0 eV": 0.34, "0 to 0.3 eV": 0.32, "0 to 1.5 eV": 0.33}, "shares_at_the_fermi_level_percent": {"Ga 4p": 33, "In 5p": 25, "In 5s": 13, "Ga 4s": 11, "Au 5d": 9, "the rest": 9}, "states_at_the_fermi_level_per_eV_per_atom_of_its_element": {"Au 5d": 0.084, "In 5s": 0.16, "In 5p": 0.31, "Ga 4s": 0.1, "Ga 4p": 0.3}}, "structure": {"cell": {"a": 3.722, "b": 8.165, "c": 14.52}, "sites": [["Au", "4g", 0, 0.2362, 0], ["Au", "4i", 0, 0, 0.2695], ["In", "2c", 0.5, 0.5, 0], ["In", "4j", 0.5, 0, 0.1042], ["Ga", "8l", 0, 0.2927, 0.1758]], "relaxed_in": "r²SCAN", "starting_structure": "a calculated one from the Alexandria database"}, "ground_state": {"method": "r²SCAN", "program": "our DFT code", "energy_above_hull_meV_per_atom": 99, "magnetic_order": "none"}, "notes_on_the_results": {"notes": ["Within 1.5 eV of the Fermi level the density of states, per eV and atom and averaged over about 0.1 eV, is highest (0.41) at −1.00 eV. Within 1.5 eV of the Fermi level it is lowest (0.29) at +1.30 eV."]}, "run_times": {"this_property": ["Our DFT code, r²SCAN single point with density of states (11 atoms, 10×10×10 k-mesh, 18×18×18 k-mesh for the density of states): 3.4 min on 16 vCPUs (Intel Xeon)."]}}